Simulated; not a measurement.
{"material": "amorphous Pr₀.₇Ga₀.₃O₁.₅ on GaN", "family": "amorphous insulators on GaN and silicon carbide", "design": {"channel": "GaN", "host": "Pr", "guest": "Ga", "share": 0.3, "nitrogen": 0}, "what": "one periodic stack of amorphous Pr₀.₇Ga₀.₃O₁.₅ and GaN(0001), with two interfaces", "formula": "Ga132Pr28H18N120O69", "method": "Quenched from the melt with the learned potential PET-MAD, and partly relaxed in r²SCAN (our DFT code) with the channel's inner planes held. The barriers use this stack's line-up, HSE06 edges for the channel, and dielectric-dependent PBE0 edges for the vibrating glass. The channel is two mirrored halves, whose backs are capped with hydrogen and face each other across a gap.", "check_against_measurements": {"summary": "Barriers for holes were compared with 18 photoemission values from three groups, mostly of simple oxides on GaN. A change of insulator within one group's values was 0.63 eV off, against 1.03 eV for predicting no change, but among the metal oxides alone it was hardly better than predicting no change. Barriers for electrons failed the same check (1.6 eV off, no better than no change), and oxynitrides, the interface's own dipole and the other properties are unchecked.", "properties": {"barrier for holes": {"bar": "missed, with an error in a change of 0.63 eV, where 0.5 was allowed and predicting no change gives 1.03", "least_change_taken_as_resolved": "0.65 eV"}}, "failed": {"barrier for electrons": "an error in a change of 1.63 eV, against a bar of 0.50 and 1.60 for predicting no change"}}, "known_limit": "Against 12 measured cases on GaN and SiC, ten of this method's conduction edges were within about 0.8 eV, as often high as low. MgO's was about 3 eV too low, and that of an oxide of Al and Ti 1.5 eV too high. So a change in the barrier for electrons between insulators was no better than predicting none. Where our DFT code holds a lanthanide's 4f shell in the core, it uses pslibrary's PAW files with an added f projector. That projector was set by agreement with VASP, so a repeat in VASP isn't wholly independent.", "caveats": ["The learned potential treated Pr as La. DFT has Pr with its 4f shell in the core, so the edges leave out any 4f levels.", "By our own rule, a cell is partly crystallised if its cations' strongest Bragg peak is over half a perfect crystal's. Glassy ones have 0.15 to 0.4 of it, and some lie between.", "The hybrid's gaps of these glasses can miss those of real films by about 2 eV either way. Silica's is 9.9 eV against a measured 8.9 (Afanas'ev and Stesmans, 2000), and MgO's barriers on GaN are 2.3 eV for holes and 0.1 for electrons, against a measured 1.2 and 2.8 (Supardan and colleagues, 2019)."], "quench_ps": 13.8, "partly_crystallised": false, "strongest_bragg_peak_of_the_cations": 0.219, "barriers_ev": {"electrons": 1.188, "holes": 0.812}, "r2scan_gap_at_one_k_point_ev": 1.965, "largest_force_left_ev_angstrom": 0.147, "structure_from_learned_potential": {"lattice_angstrom": [[9.567, 5.524, 0.0], [-9.567, 5.524, 0.0], [0.0, 0.0, 46.715]], "sites_fractional": [["Ga", 0.9964, 0.5057, 0.6003], ["Ga", 0.1665, 0.8346, 0.5896], ["Ga", 0.9989, 0.0011, 0.6014], ["Ga", 0.1552, 0.3253, 0.5982], ["Ga", 0.3293, 0.6654, 0.5962], ["Ga", 0.3305, 0.1656, 0.6038], ["Ga", 0.4896, 0.4957, 0.5995], ["Ga", 0.6629, 0.8313, 0.601], ["Ga", 0.4953, 0.9949, 0.6025], ["Ga", 0.6613, 0.333, 0.6031], ["Ga", 0.8248, 0.6627, 0.6008], ["Ga", 0.827, 0.1635, 0.6026], ["N", 0.1627, 0.6658, 0.5842], ["N", 0.3338, 0.0027, 0.5867], ["N", 0.1656, 0.1633, 0.5868], ["N", 0.3245, 0.4942, 0.5854], ["N", 0.4983, 0.8335, 0.5862], ["N", 0.4946, 0.3306, 0.5878], ["N", 0.6597, 0.663, 0.5871], ["N", 0.8312, 0.9989, 0.5875], ["N", 0.6604, 0.1648, 0.5887], ["N", 0.8259, 0.498, 0.5871], ["N", 0.9949, 0.8303, 0.587], ["N", 0.9914, 0.3338, 0.5873], ["Ga", 0.1657, 0.6639, 0.5427], ["Ga", 0.3373, 0.0042, 0.5442], ["Ga", 0.1673, 0.166, 0.5452], ["Ga", 0.3326, 0.4984, 0.544], ["Ga", 0.5011, 0.8347, 0.5447], ["Ga", 0.4998, 0.3328, 0.5458], ["Ga", 0.6654, 0.6663, 0.5451], ["Ga", 0.833, 0.0005, 0.5456], ["Ga", 0.6666, 0.1671, 0.5462], ["Ga", 0.8316, 0.499, 0.5454], ["Ga", 0.9963, 0.833, 0.544], ["Ga", 0.9981, 0.3329, 0.5452], ["N", 0.0, 0.5, 0.5313], ["N", 0.1667, 0.8333, 0.5313], ["N", 0.0, 0.0, 0.5313], ["N", 0.1667, 0.3333, 0.5313], ["N", 0.3333, 0.6667, 0.5313], ["N", 0.3333, 0.1667, 0.5313], ["N", 0.5, 0.5, 0.5313], ["N", 0.6667, 0.8333, 0.5313], ["N", 0.5, 0.0, 0.5313], ["N", 0.6667, 0.3333, 0.5313], ["N", 0.8333, 0.6667, 0.5313], ["N", 0.8333, 0.1667, 0.5313], ["Ga", 0.0, 0.5, 0.4894], ["Ga", 0.1667, 0.8333, 0.4894], ["Ga", 0.0, 0.0, 0.4894], ["Ga", 0.1667, 0.3333, 0.4894], ["Ga", 0.3333, 0.6667, 0.4894], ["Ga", 0.3333, 0.1667, 0.4894], ["Ga", 0.5, 0.5, 0.4894], ["Ga", 0.6667, 0.8333, 0.4894], ["Ga", 0.5, 0.0, 0.4894], ["Ga", 0.6667, 0.3333, 0.4894], ["Ga", 0.8333, 0.6667, 0.4894], ["Ga", 0.8333, 0.1667, 0.4894], ["N", 0.1667, 0.6667, 0.4757], ["N", 0.3333, 1.0, 0.4757], ["N", 0.1667, 0.1667, 0.4757], ["N", 0.3333, 0.5, 0.4757], ["N", 0.5, 0.8333, 0.4757], ["N", 0.5, 0.3333, 0.4757], ["N", 0.6667, 0.6667, 0.4757], ["N", 0.8333, 1.0, 0.4757], ["N", 0.6667, 0.1667, 0.4757], ["N", 0.8333, 0.5, 0.4757], ["N", 0.0, 0.8333, 0.4757], ["N", 1.0, 0.3333, 0.4757], ["Ga", 0.1667, 0.6667, 0.4338], ["Ga", 0.3333, 1.0, 0.4338], ["Ga", 0.1667, 0.1667, 0.4338], ["Ga", 0.3333, 0.5, 0.4338], ["Ga", 0.5, 0.8333, 0.4338], ["Ga", 0.5, 0.3333, 0.4338], ["Ga", 0.6667, 0.6667, 0.4338], ["Ga", 0.8333, 1.0, 0.4338], ["Ga", 0.6667, 0.1667, 0.4338], ["Ga", 0.8333, 0.5, 0.4338], ["Ga", 0.0, 0.8333, 0.4338], ["Ga", 1.0, 0.3333, 0.4338], ["N", 0.0, 0.5, 0.4201], ["N", 0.1667, 0.8333, 0.4201], ["N", 0.0, 0.0, 0.4201], ["N", 0.1667, 0.3333, 0.4201], ["N", 0.3333, 0.6667, 0.4201], ["N", 0.3333, 0.1667, 0.4201], ["N", 0.5, 0.5, 0.4201], ["N", 0.6667, 0.8333, 0.4201], ["N", 0.5, 0.0, 0.4201], ["N", 0.6667, 0.3333, 0.4201], ["N", 0.8333, 0.6667, 0.4201], ["N", 0.8333, 0.1667, 0.4201], ["Ga", 0.0, 0.5, 0.3782], ["Ga", 0.1667, 0.8333, 0.3782], ["Ga", 0.0, 0.0, 0.3782], ["Ga", 0.1667, 0.3333, 0.3782], ["Ga", 0.3333, 0.6667, 0.3782], ["Ga", 0.3333, 0.1667, 0.3782], ["Ga", 0.5, 0.5, 0.3782], ["Ga", 0.6667, 0.8333, 0.3782], ["Ga", 0.5, 0.0, 0.3782], ["Ga", 0.6667, 0.3333, 0.3782], ["Ga", 0.8333, 0.6667, 0.3782], ["Ga", 0.8333, 0.1667, 0.3782], ["N", 0.1667, 0.6667, 0.3645], ["N", 0.3333, 1.0, 0.3645], ["N", 0.1667, 0.1667, 0.3645], ["N", 0.3333, 0.5, 0.3645], ["N", 0.5, 0.8333, 0.3645], ["N", 0.5, 0.3333, 0.3645], ["N", 0.6667, 0.6667, 0.3645], ["N", 0.8333, 1.0, 0.3645], ["N", 0.6667, 0.1667, 0.3645], ["N", 0.8333, 0.5, 0.3645], ["N", 0.0, 0.8333, 0.3645], ["N", 1.0, 0.3333, 0.3645], ["H", 0.3333, 1.0, 0.3427], ["H", 0.1667, 0.1667, 0.3427], ["H", 0.3333, 0.5, 0.3427], ["H", 0.5, 0.8333, 0.3427], ["H", 0.6667, 0.6667, 0.3427], ["H", 0.6667, 0.1667, 0.3427], ["H", 0.8333, 0.5, 0.3427], ["H", 0.0, 0.8333, 0.3427], ["H", 1.0, 0.3333, 0.3427], ["Ga", 0.0018, 0.5016, 0.9996], ["Ga", 0.1696, 0.8356, 0.9996], ["Ga", 0.9973, 0.9977, 0.001], ["Ga", 0.1669, 0.3312, 0.004], ["Ga", 0.335, 0.6653, 0.9992], ["Ga", 0.3264, 0.1656, 0.0007], ["Ga", 0.5018, 0.4978, 0.0003], ["Ga", 0.6676, 0.8363, 0.9999], ["Ga", 0.4997, 0.9969, 0.9999], ["Ga", 0.6678, 0.3331, 0.9984], ["Ga", 0.8369, 0.6657, 0.9998], ["Ga", 0.8326, 0.1652, 0.0018], ["N", 0.169, 0.6677, 0.0127], ["N", 0.334, 0.0009, 0.0134], ["N", 0.1617, 0.1633, 0.0154], ["N", 0.3357, 0.5001, 0.014], ["N", 0.4983, 0.8303, 0.0138], ["N", 0.4997, 0.331, 0.0133], ["N", 0.6694, 0.6669, 0.0126], ["N", 0.8329, 0.9995, 0.0147], ["N", 0.6653, 0.1661, 0.0135], ["N", 0.8341, 0.4989, 0.013], ["N", 0.0013, 0.8315, 0.0138], ["N", 0.0001, 0.335, 0.0143], ["Ga", 0.1672, 0.667, 0.0551], ["Ga", 0.3335, 1.0, 0.0554], ["Ga", 0.1661, 0.1656, 0.0566], ["Ga", 0.3345, 0.501, 0.056], ["Ga", 0.4998, 0.8329, 0.0555], ["Ga", 0.5003, 0.333, 0.0553], ["Ga", 0.6674, 0.667, 0.0552], ["Ga", 0.8334, 0.9998, 0.0561], ["Ga", 0.6661, 0.1668, 0.0554], ["Ga", 0.8332, 0.4996, 0.0553], ["Ga", 0.0004, 0.8329, 0.0556], ["Ga", 0.9996, 0.3338, 0.0561], ["N", 0.0, 0.5, 0.0693], ["N", 0.1667, 0.8333, 0.0693], ["N", 0.0, 0.0, 0.0693], ["N", 0.1667, 0.3333, 0.0693], ["N", 0.3333, 0.6667, 0.0693], ["N", 0.3333, 0.1667, 0.0693], ["N", 0.5, 0.5, 0.0693], ["N", 0.6667, 0.8333, 0.0693], ["N", 0.5, 0.0, 0.0693], ["N", 0.6667, 0.3333, 0.0693], ["N", 0.8333, 0.6667, 0.0693], ["N", 0.8333, 0.1667, 0.0693], ["Ga", 0.0, 0.5, 0.1112], ["Ga", 0.1667, 0.8333, 0.1112], ["Ga", 0.0, 0.0, 0.1112], ["Ga", 0.1667, 0.3333, 0.1112], ["Ga", 0.3333, 0.6667, 0.1112], ["Ga", 0.3333, 0.1667, 0.1112], ["Ga", 0.5, 0.5, 0.1112], ["Ga", 0.6667, 0.8333, 0.1112], ["Ga", 0.5, 0.0, 0.1112], ["Ga", 0.6667, 0.3333, 0.1112], ["Ga", 0.8333, 0.6667, 0.1112], ["Ga", 0.8333, 0.1667, 0.1112], ["N", 0.1667, 0.6667, 0.1249], ["N", 0.3333, 1.0, 0.1249], ["N", 0.1667, 0.1667, 0.1249], ["N", 0.3333, 0.5, 0.1249], ["N", 0.5, 0.8333, 0.1249], ["N", 0.5, 0.3333, 0.1249], ["N", 0.6667, 0.6667, 0.1249], ["N", 0.8333, 1.0, 0.1249], ["N", 0.6667, 0.1667, 0.1249], ["N", 0.8333, 0.5, 0.1249], ["N", 0.0, 0.8333, 0.1249], ["N", 1.0, 0.3333, 0.1249], ["Ga", 0.1667, 0.6667, 0.1668], ["Ga", 0.3333, 1.0, 0.1668], ["Ga", 0.1667, 0.1667, 0.1668], ["Ga", 0.3333, 0.5, 0.1668], ["Ga", 0.5, 0.8333, 0.1668], ["Ga", 0.5, 0.3333, 0.1668], ["Ga", 0.6667, 0.6667, 0.1668], ["Ga", 0.8333, 1.0, 0.1668], ["Ga", 0.6667, 0.1667, 0.1668], ["Ga", 0.8333, 0.5, 0.1668], ["Ga", 0.0, 0.8333, 0.1668], ["Ga", 1.0, 0.3333, 0.1668], ["N", 0.0, 0.5, 0.1805], ["N", 0.1667, 0.8333, 0.1805], ["N", 0.0, 0.0, 0.1805], ["N", 0.1667, 0.3333, 0.1805], ["N", 0.3333, 0.6667, 0.1805], ["N", 0.3333, 0.1667, 0.1805], ["N", 0.5, 0.5, 0.1805], ["N", 0.6667, 0.8333, 0.1805], ["N", 0.5, 0.0, 0.1805], ["N", 0.6667, 0.3333, 0.1805], ["N", 0.8333, 0.6667, 0.1805], ["N", 0.8333, 0.1667, 0.1805], ["Ga", 0.0, 0.5, 0.2224], ["Ga", 0.1667, 0.8333, 0.2224], ["Ga", 0.0, 0.0, 0.2224], ["Ga", 0.1667, 0.3333, 0.2224], ["Ga", 0.3333, 0.6667, 0.2224], ["Ga", 0.3333, 0.1667, 0.2224], ["Ga", 0.5, 0.5, 0.2224], ["Ga", 0.6667, 0.8333, 0.2224], ["Ga", 0.5, 0.0, 0.2224], ["Ga", 0.6667, 0.3333, 0.2224], ["Ga", 0.8333, 0.6667, 0.2224], ["Ga", 0.8333, 0.1667, 0.2224], ["N", 0.1667, 0.6667, 0.2361], ["N", 0.3333, 1.0, 0.2361], ["N", 0.1667, 0.1667, 0.2361], ["N", 0.3333, 0.5, 0.2361], ["N", 0.5, 0.8333, 0.2361], ["N", 0.5, 0.3333, 0.2361], ["N", 0.6667, 0.6667, 0.2361], ["N", 0.8333, 1.0, 0.2361], ["N", 0.6667, 0.1667, 0.2361], ["N", 0.8333, 0.5, 0.2361], ["N", 0.0, 0.8333, 0.2361], ["N", 1.0, 0.3333, 0.2361], ["H", 0.3333, 1.0, 0.2579], ["H", 0.1667, 0.1667, 0.2579], ["H", 0.3333, 0.5, 0.2579], ["H", 0.5, 0.8333, 0.2579], ["H", 0.6667, 0.6667, 0.2579], ["H", 0.6667, 0.1667, 0.2579], ["H", 0.8333, 0.5, 0.2579], ["H", 0.0, 0.8333, 0.2579], ["H", 1.0, 0.3333, 0.2579], ["Pr", 0.9564, 0.3661, 0.6683], ["O", 0.039, 0.6503, 0.9018], ["O", 0.4966, 0.9884, 0.9606], ["O", 0.3182, 0.4425, 0.9091], ["O", 0.3672, 0.4814, 0.7475], ["O", 0.494, 0.5007, 0.9602], ["O", 0.0006, 0.8888, 0.9083], ["Pr", 0.5605, 0.7667, 0.858], ["Pr", 0.1912, 0.17, 0.6758], ["Pr", 0.3327, 0.4862, 0.8003], ["Ga", 0.0052, 0.3302, 0.9492], ["O", 0.6586, 0.8373, 0.9017], ["Pr", 0.4678, 0.7819, 0.6691], ["O", 0.3305, 0.6429, 0.9588], ["O", 0.9837, 0.4327, 0.7439], ["O", 0.0883, 0.3499, 0.8098], ["O", 0.8293, 0.6806, 0.6407], ["Pr", 0.2965, 0.12, 0.8228], ["O", 0.7235, 0.5673, 0.8932], ["Pr", 0.5163, 0.91, 0.7923], ["Pr", 0.8389, 0.5339, 0.7347], ["O", 0.688, 0.8645, 0.8141], ["O", 0.3061, 0.6463, 0.6348], ["O", 0.3868, 0.7307, 0.8238], ["Ga", 0.6857, 0.2248, 0.7984], ["O", 0.0074, 0.4906, 0.9593], ["O", 0.2236, 0.6042, 0.7792], ["Ga", 0.5028, 0.9284, 0.7247], ["O", 0.599, 0.4507, 0.7195], ["O", 0.0172, 0.2889, 0.9122], ["O", 0.855, 0.6707, 0.9587], ["O", 0.1673, 0.335, 0.9632], ["O", 0.336, 0.1513, 0.643], ["O", 0.0159, 0.9954, 0.6401], ["O", 0.6006, 0.0257, 0.851], ["O", 0.3279, 0.8317, 0.7067], ["O", 0.2856, 0.9158, 0.8507], ["Pr", 0.4667, 0.1592, 0.9371], ["Pr", 0.4577, 0.2393, 0.7515], ["Ga", 0.7562, 0.7706, 0.7929], ["O", 0.7708, 0.3235, 0.6998], ["O", 0.2167, 0.0213, 0.7721], ["Pr", 0.1307, 0.141, 0.9252], ["O", 0.8188, 0.6846, 0.8197], ["Ga", 0.5488, 0.5854, 0.7344], ["O", 0.9626, 0.1834, 0.697], ["O", 0.9065, 0.9229, 0.7757], ["O", 0.4886, 0.2174, 0.855], ["O", 0.0688, 0.6258, 0.8396], ["Pr", 0.6435, 0.4607, 0.8175], ["Pr", 0.6427, 0.5345, 0.6692], ["O", 0.774, 0.3289, 0.831], ["Pr", 0.8163, 0.1952, 0.7332], ["Pr", 0.8346, 0.4681, 0.9219], ["O", 0.721, 0.3755, 0.7746], ["Ga", 0.751, 0.204, 0.8615], ["O", 0.1655, 0.8367, 0.9591], ["O", 0.2443, 0.2933, 0.8512], ["O", 0.6359, 0.9929, 0.6953], ["O", 0.9928, 0.9796, 0.9618], ["Pr", 0.5357, 0.153, 0.6731], ["O", 0.2979, 0.1649, 0.962], ["O", 0.6741, 0.8528, 0.961], ["Ga", 0.0421, 0.8809, 0.788], ["O", 0.047, 0.943, 0.6929], ["Pr", 0.6766, 0.6887, 0.9326], ["O", 0.3213, 0.17, 0.9032], ["Pr", 0.8352, 0.9756, 0.6712], ["O", 0.009, 0.5532, 0.6383], ["O", 0.4575, 0.4922, 0.6398], ["O", 0.5564, 0.0979, 0.7403], ["Pr", 0.6792, 0.0206, 0.9284], ["O", 0.83, 0.1613, 0.6419], ["Ga", 0.3302, 0.4837, 0.947], ["O", 0.6704, 0.3409, 0.9588], ["O", 0.5107, 0.5466, 0.8398], ["O", 0.1462, 0.3188, 0.6382], ["O", 0.77, 0.1292, 0.7851], ["O", 0.0543, 0.9503, 0.8256], ["Pr", 0.05, 0.7765, 0.6579], ["O", 0.6501, 0.6221, 0.7691], ["Pr", 0.2603, 0.7508, 0.9231], ["Pr", 0.1266, 0.3959, 0.87], ["O", 0.9062, 0.1854, 0.8572], ["O", 0.8503, 0.1754, 0.9623], ["O", 0.7165, 0.2434, 0.898], ["O", 0.3035, 0.6625, 0.8785], ["O", 0.6528, 0.3452, 0.6427], ["Pr", 0.2363, 0.5828, 0.732], ["O", 0.3412, 0.1331, 0.7068], ["O", 0.0146, 0.7253, 0.7668], ["O", 0.4922, 0.7972, 0.7494], ["O", 0.4218, 0.3295, 0.7948], ["O", 0.471, 0.9703, 0.6415], ["Pr", 0.0076, 0.503, 0.7959], ["O", 0.4957, 0.1141, 0.7976], ["O", 0.4438, 0.9725, 0.9044], ["O", 0.5946, 0.6835, 0.6995], ["Ga", 0.2909, 0.4852, 0.6496], ["Pr", 0.4509, 0.3811, 0.8801], ["Pr", 0.9352, 0.1017, 0.8148], ["O", 0.0006, 0.6683, 0.6997], ["Ga", 0.2543, 0.7346, 0.8477], ["O", 0.2476, 0.5001, 0.6861], ["Pr", 0.9691, 0.7539, 0.8657], ["Ga", 0.4561, 0.0425, 0.8682], ["O", 0.6548, 0.8242, 0.6402], ["Pr", 0.1643, 0.8971, 0.7274], ["Ga", 0.0097, 0.8353, 0.9453]]}, "structure_after_r2scan": {"lattice_angstrom": [[9.567, 5.524, 0.0], [-9.567, 5.524, 0.0], [0.0, 0.0, 46.715]], "sites_fractional": [["Ga", 0.998, 0.5049, 0.6012], ["Ga", 0.1681, 0.8356, 0.5898], ["Ga", 0.0013, 0.0026, 0.6028], ["Ga", 0.1575, 0.3254, 0.5984], ["Ga", 0.3312, 0.666, 0.5977], ["Ga", 0.3329, 0.1667, 0.6039], ["Ga", 0.4933, 0.4974, 0.6003], ["Ga", 0.6683, 0.8346, 0.6013], ["Ga", 0.4976, 0.9963, 0.6027], ["Ga", 0.663, 0.3345, 0.6037], ["Ga", 0.8275, 0.6633, 0.6025], ["Ga", 0.8288, 0.1648, 0.6034], ["N", 0.1653, 0.6667, 0.5848], ["N", 0.3358, 0.0032, 0.5867], ["N", 0.1671, 0.1632, 0.5869], ["N", 0.3276, 0.4959, 0.586], ["N", 0.5005, 0.8334, 0.5868], ["N", 0.4968, 0.3325, 0.5879], ["N", 0.6635, 0.6644, 0.5877], ["N", 0.8353, 0.0018, 0.5876], ["N", 0.662, 0.1661, 0.5888], ["N", 0.8287, 0.4997, 0.5876], ["N", 0.996, 0.8309, 0.5877], ["N", 0.9938, 0.3344, 0.5874], ["Ga", 0.1661, 0.6638, 0.5433], ["Ga", 0.3377, 0.0044, 0.5444], ["Ga", 0.1672, 0.1657, 0.5455], ["Ga", 0.333, 0.4987, 0.5446], ["Ga", 0.5012, 0.8346, 0.5452], ["Ga", 0.5, 0.3331, 0.546], ["Ga", 0.666, 0.6663, 0.5456], ["Ga", 0.8338, 0.0011, 0.5459], ["Ga", 0.6668, 0.1674, 0.5465], ["Ga", 0.8317, 0.4993, 0.5459], ["Ga", 0.9958, 0.8331, 0.5445], ["Ga", 0.9981, 0.3328, 0.5456], ["N", 0.0, 0.5, 0.5313], ["N", 0.1667, 0.8333, 0.5313], ["N", 0.0, 0.0, 0.5313], ["N", 0.1667, 0.3333, 0.5313], ["N", 0.3333, 0.6667, 0.5313], ["N", 0.3333, 0.1667, 0.5313], ["N", 0.5, 0.5, 0.5313], ["N", 0.6667, 0.8333, 0.5313], ["N", 0.5, 0.0, 0.5313], ["N", 0.6667, 0.3333, 0.5313], ["N", 0.8333, 0.6667, 0.5313], ["N", 0.8333, 0.1667, 0.5313], ["Ga", 0.0, 0.5, 0.4894], ["Ga", 0.1667, 0.8333, 0.4894], ["Ga", 0.0, 0.0, 0.4894], ["Ga", 0.1667, 0.3333, 0.4894], ["Ga", 0.3333, 0.6667, 0.4894], ["Ga", 0.3333, 0.1667, 0.4894], ["Ga", 0.5, 0.5, 0.4894], ["Ga", 0.6667, 0.8333, 0.4894], ["Ga", 0.5, 0.0, 0.4894], ["Ga", 0.6667, 0.3333, 0.4894], ["Ga", 0.8333, 0.6667, 0.4894], ["Ga", 0.8333, 0.1667, 0.4894], ["N", 0.1667, 0.6667, 0.4757], ["N", 0.3333, 1.0, 0.4757], ["N", 0.1667, 0.1667, 0.4757], ["N", 0.3333, 0.5, 0.4757], ["N", 0.5, 0.8333, 0.4757], ["N", 0.5, 0.3333, 0.4757], ["N", 0.6667, 0.6667, 0.4757], ["N", 0.8333, 1.0, 0.4757], ["N", 0.6667, 0.1667, 0.4757], ["N", 0.8333, 0.5, 0.4757], ["N", 0.0, 0.8333, 0.4757], ["N", 1.0, 0.3333, 0.4757], ["Ga", 0.1667, 0.6667, 0.4338], ["Ga", 0.3333, 1.0, 0.4338], ["Ga", 0.1667, 0.1667, 0.4338], ["Ga", 0.3333, 0.5, 0.4338], ["Ga", 0.5, 0.8333, 0.4338], ["Ga", 0.5, 0.3333, 0.4338], ["Ga", 0.6667, 0.6667, 0.4338], ["Ga", 0.8333, 1.0, 0.4338], ["Ga", 0.6667, 0.1667, 0.4338], ["Ga", 0.8333, 0.5, 0.4338], ["Ga", 0.0, 0.8333, 0.4338], ["Ga", 1.0, 0.3333, 0.4338], ["N", 0.0, 0.5, 0.4201], ["N", 0.1667, 0.8333, 0.4201], ["N", 0.0, 0.0, 0.4201], ["N", 0.1667, 0.3333, 0.4201], ["N", 0.3333, 0.6667, 0.4201], ["N", 0.3333, 0.1667, 0.4201], ["N", 0.5, 0.5, 0.4201], ["N", 0.6667, 0.8333, 0.4201], ["N", 0.5, 0.0, 0.4201], ["N", 0.6667, 0.3333, 0.4201], ["N", 0.8333, 0.6667, 0.4201], ["N", 0.8333, 0.1667, 0.4201], ["Ga", 0.0, 0.5, 0.3782], ["Ga", 0.1667, 0.8333, 0.3782], ["Ga", 0.0, 0.0, 0.3782], ["Ga", 0.1667, 0.3333, 0.3782], ["Ga", 0.3333, 0.6667, 0.3782], ["Ga", 0.3333, 0.1667, 0.3782], ["Ga", 0.5, 0.5, 0.3782], ["Ga", 0.6667, 0.8333, 0.3782], ["Ga", 0.5, 0.0, 0.3782], ["Ga", 0.6667, 0.3333, 0.3782], ["Ga", 0.8333, 0.6667, 0.3782], ["Ga", 0.8333, 0.1667, 0.3782], ["N", 0.1667, 0.6667, 0.3645], ["N", 0.3333, 1.0, 0.3645], ["N", 0.1667, 0.1667, 0.3645], ["N", 0.3333, 0.5, 0.3645], ["N", 0.5, 0.8333, 0.3645], ["N", 0.5, 0.3333, 0.3645], ["N", 0.6667, 0.6667, 0.3645], ["N", 0.8333, 1.0, 0.3645], ["N", 0.6667, 0.1667, 0.3645], ["N", 0.8333, 0.5, 0.3645], ["N", 0.0, 0.8333, 0.3645], ["N", 1.0, 0.3333, 0.3645], ["H", 0.3333, 1.0, 0.3427], ["H", 0.1667, 0.1667, 0.3427], ["H", 0.3333, 0.5, 0.3427], ["H", 0.5, 0.8333, 0.3427], ["H", 0.6667, 0.6667, 0.3427], ["H", 0.6667, 0.1667, 0.3427], ["H", 0.8333, 0.5, 0.3427], ["H", 0.0, 0.8333, 0.3427], ["H", 1.0, 0.3333, 0.3427], ["Ga", 0.0028, 0.501, 0.9987], ["Ga", 0.1713, 0.8361, 0.9988], ["Ga", 0.9999, 0.9997, 0.9999], ["Ga", 0.1678, 0.3318, 0.0034], ["Ga", 0.3356, 0.6672, 0.9988], ["Ga", 0.3296, 0.1669, 0.0003], ["Ga", 0.5021, 0.499, 0.0007], ["Ga", 0.6687, 0.8383, 1.0], ["Ga", 0.5016, 0.999, 0.9993], ["Ga", 0.6714, 0.3368, 0.9985], ["Ga", 0.8398, 0.6684, 0.999], ["Ga", 0.8338, 0.166, 0.0012], ["N", 0.1692, 0.6677, 0.0124], ["N", 0.3352, 0.0012, 0.0133], ["N", 0.1643, 0.1647, 0.015], ["N", 0.3358, 0.5016, 0.014], ["N", 0.4989, 0.8318, 0.0137], ["N", 0.502, 0.333, 0.0134], ["N", 0.6715, 0.6684, 0.0124], ["N", 0.8357, 0.0011, 0.0145], ["N", 0.6676, 0.1681, 0.0134], ["N", 0.8378, 0.5026, 0.013], ["N", 0.0035, 0.8336, 0.0133], ["N", 0.0013, 0.3354, 0.0142], ["Ga", 0.1671, 0.6669, 0.0547], ["Ga", 0.3336, 1.0, 0.055], ["Ga", 0.1662, 0.1657, 0.0562], ["Ga", 0.3342, 0.5012, 0.0558], ["Ga", 0.4996, 0.8332, 0.0553], ["Ga", 0.5005, 0.333, 0.0552], ["Ga", 0.668, 0.6673, 0.0549], ["Ga", 0.8339, 0.0002, 0.0557], ["Ga", 0.6662, 0.1669, 0.0551], ["Ga", 0.8339, 0.5004, 0.055], ["Ga", 0.0006, 0.8332, 0.0551], ["Ga", 0.9996, 0.3339, 0.0558], ["N", 0.0, 0.5, 0.0693], ["N", 0.1667, 0.8333, 0.0693], ["N", 0.0, 0.0, 0.0693], ["N", 0.1667, 0.3333, 0.0693], ["N", 0.3333, 0.6667, 0.0693], ["N", 0.3333, 0.1667, 0.0693], ["N", 0.5, 0.5, 0.0693], ["N", 0.6667, 0.8333, 0.0693], ["N", 0.5, 0.0, 0.0693], ["N", 0.6667, 0.3333, 0.0693], ["N", 0.8333, 0.6667, 0.0693], ["N", 0.8333, 0.1667, 0.0693], ["Ga", 0.0, 0.5, 0.1112], ["Ga", 0.1667, 0.8333, 0.1112], ["Ga", 0.0, 0.0, 0.1112], ["Ga", 0.1667, 0.3333, 0.1112], ["Ga", 0.3333, 0.6667, 0.1112], ["Ga", 0.3333, 0.1667, 0.1112], ["Ga", 0.5, 0.5, 0.1112], ["Ga", 0.6667, 0.8333, 0.1112], ["Ga", 0.5, 0.0, 0.1112], ["Ga", 0.6667, 0.3333, 0.1112], ["Ga", 0.8333, 0.6667, 0.1112], ["Ga", 0.8333, 0.1667, 0.1112], ["N", 0.1667, 0.6667, 0.1249], ["N", 0.3333, 1.0, 0.1249], ["N", 0.1667, 0.1667, 0.1249], ["N", 0.3333, 0.5, 0.1249], ["N", 0.5, 0.8333, 0.1249], ["N", 0.5, 0.3333, 0.1249], ["N", 0.6667, 0.6667, 0.1249], ["N", 0.8333, 1.0, 0.1249], ["N", 0.6667, 0.1667, 0.1249], ["N", 0.8333, 0.5, 0.1249], ["N", 0.0, 0.8333, 0.1249], ["N", 1.0, 0.3333, 0.1249], ["Ga", 0.1667, 0.6667, 0.1668], ["Ga", 0.3333, 1.0, 0.1668], ["Ga", 0.1667, 0.1667, 0.1668], ["Ga", 0.3333, 0.5, 0.1668], ["Ga", 0.5, 0.8333, 0.1668], ["Ga", 0.5, 0.3333, 0.1668], ["Ga", 0.6667, 0.6667, 0.1668], ["Ga", 0.8333, 1.0, 0.1668], ["Ga", 0.6667, 0.1667, 0.1668], ["Ga", 0.8333, 0.5, 0.1668], ["Ga", 0.0, 0.8333, 0.1668], ["Ga", 1.0, 0.3333, 0.1668], ["N", 0.0, 0.5, 0.1805], ["N", 0.1667, 0.8333, 0.1805], ["N", 0.0, 0.0, 0.1805], ["N", 0.1667, 0.3333, 0.1805], ["N", 0.3333, 0.6667, 0.1805], ["N", 0.3333, 0.1667, 0.1805], ["N", 0.5, 0.5, 0.1805], ["N", 0.6667, 0.8333, 0.1805], ["N", 0.5, 0.0, 0.1805], ["N", 0.6667, 0.3333, 0.1805], ["N", 0.8333, 0.6667, 0.1805], ["N", 0.8333, 0.1667, 0.1805], ["Ga", 0.0, 0.5, 0.2224], ["Ga", 0.1667, 0.8333, 0.2224], ["Ga", 0.0, 0.0, 0.2224], ["Ga", 0.1667, 0.3333, 0.2224], ["Ga", 0.3333, 0.6667, 0.2224], ["Ga", 0.3333, 0.1667, 0.2224], ["Ga", 0.5, 0.5, 0.2224], ["Ga", 0.6667, 0.8333, 0.2224], ["Ga", 0.5, 0.0, 0.2224], ["Ga", 0.6667, 0.3333, 0.2224], ["Ga", 0.8333, 0.6667, 0.2224], ["Ga", 0.8333, 0.1667, 0.2224], ["N", 0.1667, 0.6667, 0.2361], ["N", 0.3333, 1.0, 0.2361], ["N", 0.1667, 0.1667, 0.2361], ["N", 0.3333, 0.5, 0.2361], ["N", 0.5, 0.8333, 0.2361], ["N", 0.5, 0.3333, 0.2361], ["N", 0.6667, 0.6667, 0.2361], ["N", 0.8333, 1.0, 0.2361], ["N", 0.6667, 0.1667, 0.2361], ["N", 0.8333, 0.5, 0.2361], ["N", 0.0, 0.8333, 0.2361], ["N", 1.0, 0.3333, 0.2361], ["H", 0.3333, 1.0, 0.2579], ["H", 0.1667, 0.1667, 0.2579], ["H", 0.3333, 0.5, 0.2579], ["H", 0.5, 0.8333, 0.2579], ["H", 0.6667, 0.6667, 0.2579], ["H", 0.6667, 0.1667, 0.2579], ["H", 0.8333, 0.5, 0.2579], ["H", 0.0, 0.8333, 0.2579], ["H", 1.0, 0.3333, 0.2579], ["Pr", 0.9672, 0.3579, 0.6689], ["O", 0.0527, 0.6575, 0.9001], ["O", 0.5015, 0.9958, 0.9601], ["O", 0.3206, 0.4466, 0.9089], ["O", 0.4039, 0.531, 0.7452], ["O", 0.4903, 0.5058, 0.961], ["O", 0.0287, 0.9047, 0.9066], ["Pr", 0.5844, 0.7835, 0.8568], ["Pr", 0.2, 0.1713, 0.6762], ["Pr", 0.3684, 0.5297, 0.7959], ["Ga", 0.0046, 0.3255, 0.9475], ["O", 0.6669, 0.8377, 0.9018], ["Pr", 0.488, 0.7961, 0.6678], ["O", 0.3273, 0.6469, 0.9582], ["O", 0.9992, 0.4387, 0.7427], ["O", 0.1305, 0.3867, 0.8086], ["O", 0.8343, 0.6781, 0.6428], ["Pr", 0.3292, 0.1506, 0.8203], ["O", 0.6814, 0.5308, 0.9], ["Pr", 0.5701, 0.9541, 0.7932], ["Pr", 0.8691, 0.5555, 0.7339], ["O", 0.7323, 0.9089, 0.8174], ["O", 0.3131, 0.6478, 0.6367], ["O", 0.4201, 0.7622, 0.8205], ["Ga", 0.7186, 0.2617, 0.7994], ["O", 0.0036, 0.4838, 0.9587], ["O", 0.2467, 0.6373, 0.7752], ["Ga", 0.5428, 0.9297, 0.7265], ["O", 0.6346, 0.4937, 0.7216], ["O", 0.0269, 0.2825, 0.9113], ["O", 0.8593, 0.6792, 0.9575], ["O", 0.1682, 0.3354, 0.9629], ["O", 0.3399, 0.1522, 0.6425], ["O", 0.0193, 0.9947, 0.6415], ["O", 0.6152, 0.0462, 0.8507], ["O", 0.3644, 0.8262, 0.7105], ["O", 0.2968, 0.9287, 0.8512], ["Pr", 0.4858, 0.175, 0.9366], ["Pr", 0.4929, 0.2602, 0.7512], ["Ga", 0.7929, 0.8095, 0.7955], ["O", 0.7823, 0.3315, 0.7002], ["O", 0.2531, 0.0501, 0.7682], ["Pr", 0.1493, 0.1509, 0.9247], ["O", 0.841, 0.7207, 0.825], ["Ga", 0.591, 0.6436, 0.7368], ["O", 0.9738, 0.1764, 0.6981], ["O", 0.9332, 0.959, 0.7756], ["O", 0.5046, 0.2322, 0.8546], ["O", 0.0997, 0.6499, 0.8365], ["Pr", 0.6679, 0.496, 0.8154], ["Pr", 0.6452, 0.5341, 0.6709], ["O", 0.7893, 0.3646, 0.8325], ["Pr", 0.835, 0.2043, 0.7342], ["Pr", 0.8418, 0.4795, 0.9214], ["O", 0.7521, 0.4072, 0.7741], ["Ga", 0.7631, 0.2275, 0.8613], ["O", 0.1667, 0.8325, 0.9587], ["O", 0.2344, 0.2788, 0.8503], ["O", 0.6541, 0.0052, 0.694], ["O", 0.0033, 0.9871, 0.9607], ["Pr", 0.5591, 0.1598, 0.6738], ["O", 0.3097, 0.1695, 0.9617], ["O", 0.6734, 0.8568, 0.9616], ["Ga", 0.0751, 0.9201, 0.783], ["O", 0.0671, 0.9409, 0.6936], ["Pr", 0.6711, 0.6841, 0.9339], ["O", 0.3419, 0.1802, 0.9025], ["Pr", 0.8429, 0.96, 0.6755], ["O", 0.0158, 0.5488, 0.6391], ["O", 0.466, 0.498, 0.6406], ["O", 0.5797, 0.0958, 0.7429], ["Pr", 0.6829, 0.02, 0.9283], ["O", 0.8281, 0.1656, 0.6424], ["Ga", 0.3278, 0.4874, 0.9467], ["O", 0.6804, 0.3532, 0.9594], ["O", 0.5203, 0.5606, 0.8391], ["O", 0.1508, 0.3179, 0.638], ["O", 0.8142, 0.1749, 0.787], ["O", 0.091, 0.9788, 0.8215], ["Pr", 0.0585, 0.7732, 0.6583], ["O", 0.6784, 0.6536, 0.7736], ["Pr", 0.2727, 0.7638, 0.9217], ["Pr", 0.1462, 0.4111, 0.8703], ["O", 0.9246, 0.2235, 0.8548], ["O", 0.8508, 0.1736, 0.9619], ["O", 0.7321, 0.2532, 0.8993], ["O", 0.3284, 0.6796, 0.8761], ["O", 0.6555, 0.3505, 0.6429], ["Pr", 0.2359, 0.5839, 0.7286], ["O", 0.3755, 0.1503, 0.7055], ["O", 0.0355, 0.7573, 0.7631], ["O", 0.5837, 0.8323, 0.7523], ["O", 0.4439, 0.3554, 0.7918], ["O", 0.4749, 0.9705, 0.6416], ["Pr", 0.0347, 0.5185, 0.7947], ["O", 0.5293, 0.1478, 0.7968], ["O", 0.4585, 0.9844, 0.9044], ["O", 0.6414, 0.7254, 0.6986], ["Ga", 0.2959, 0.4836, 0.6502], ["Pr", 0.4575, 0.3909, 0.8788], ["Pr", 0.9836, 0.1413, 0.8164], ["O", 0.0557, 0.677, 0.7006], ["Ga", 0.2851, 0.7542, 0.8449], ["O", 0.2461, 0.4655, 0.6871], ["Pr", 0.031, 0.7997, 0.861], ["Ga", 0.4686, 0.0588, 0.8688], ["O", 0.6718, 0.8337, 0.6401], ["Pr", 0.2074, 0.9105, 0.7261], ["Ga", 0.018, 0.8426, 0.9437]]}, "definitions": "The barrier for holes is the channel's valence edge less the insulator's, and that for electrons is the insulator's conduction edge less the channel's. By our own rule, the glass's valence edge passes over one filled level for every 20 anions, which in oxides usually puts it 0.2 to 0.7 eV under the highest, and with nitrogen can put it further. Its conduction edge passes over up to as many empty levels that are spread over fewer than ten atoms.", "run_times": ["r²SCAN and HSE06 on the channel's crystal in our DFT code (4 atoms): 11 s on 16 vCPUs (Intel Xeon).", "melt, quench and vibrations of the glass with PET-MAD, 6 runs (100 atoms): 1,234 to 2,004 s each on 4 vCPUs (AMD EPYC, Intel Xeon).", "r²SCAN relaxation of the glass in our DFT code, 6 runs (100 atoms): 270 to 1,003 s each on 16 vCPUs (AMD EPYC, Intel Xeon).", "levels of the glass in our DFT code, once with HSE06 and twice with dielectric-dependent PBE0, 6 runs (100 atoms): 258 to 734 s each on 16 vCPUs (AMD EPYC, Intel Xeon).", "melt and quench of the insulator on the channel with PET-MAD, 10 runs (277 atoms): 893 to 1,693 s each on 16 vCPUs (AMD EPYC, Intel Xeon).", "r²SCAN relaxation of the stack in our DFT code, 10 runs (367 atoms): 499 to 2,370 s each on 16 vCPUs (AMD EPYC, Intel Xeon)."]}